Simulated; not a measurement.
{"formula": "Zr6Rh2N", "space_group": "P2_1/c", "property": "relaxed structure and formation energy", "method": {"name": "r²SCAN", "program": "dft", "known_error": "On alloys and other crystals with few anions or none in our tests, it missed measured formation enthalpies by 0.05 eV per atom and volumes by 1.5% on average. Its competing phases and elements may have used any of our builds. Put on one zero, their energies agreed within 0.13 meV per atom in nine of ten, but about one magnetic run in fifty ended in another state."}, "notes": ["A learned potential took the relaxation's first steps, and DFT finished it. No distortion of lower symmetry was looked for, except any that an order of spins or orbitals brings, so the crystal may be unstable against one.", "The hull is built from a list of measured and predicted phases of these elements, in the same method. Most of those were relaxed by a learned potential and then loosely by DFT, which in a few left the potential's cell as it was.", "In our tests the cohesive energies of 22 transition metals missed by 0.4 eV per atom on average, and a compound carries its elements' errors in proportion.", "The states at the Fermi level are averaged over about 0.1 eV.", "A label such as Zr1 counts that element's sites, in the structure's order.", "The formation energy is relative to ω-Zr (lower in r²SCAN than its usual form), fcc Rh and N₂ molecules.", "Our list of phases has no other structure of this formula, so none was compared."], "structure": {"cell": {"a": 5.948, "b": 6.404, "c": 10.679, "beta": 121.74}, "sites": [["Zr", "4e", 0.1115, 0.0222, 0.2416], ["Zr", "4e", 0.2328, 0.6916, 0.0555], ["Zr", "4e", 0.3676, 0.1841, 0.0579], ["Rh", "4e", 0.315, 0.0998, 0.7556], ["N", "2a", 0, 0, 0]], "relaxed_in": "r²SCAN", "before_relaxation": {"source": "a calculated one from the Alexandria database", "space_group": "P2_1/c", "cell": {"a": 5.967, "b": 6.455, "c": 10.712, "beta": 121.73}, "sites": [["Zr", "4e", 0.1164, 0.0206, 0.2417], ["Zr", "4e", 0.2299, 0.6921, 0.0538], ["Zr", "4e", 0.3675, 0.1838, 0.0556], ["Rh", "4e", 0.3138, 0.0999, 0.7549], ["N", "2a", 0, 0, 0]]}}, "values": {"formation_energy_eV_per_atom": -0.807, "energy_above_hull_meV_per_atom": 54, "cohesive_energy_eV_per_atom": 6.34, "band_gap_eV": 0.0, "states_at_fermi_level_per_eV_per_atom": 0.71, "unenhanced_sommerfeld_coefficient_mJ_per_K2_per_mol_of_atoms": 1.67, "density_g_per_cm3": 7.36, "volume_Å3_per_atom": 19.22, "magnetic_order": "none", "dimensions_of_bonding": 3, "is_polar": false, "nearest_neighbours_Å": {"Zr–N": 2.26, "Zr–Rh": 2.62}, "neighbours": {"Zr1": "1 N at 2.31 Å, 2 Rh at 2.67 and 2.68 Å and 10 Zr at 3.22 to 3.51 Å [1 more Rh at 3.48 Å]", "Zr2": "1 N at 2.30 Å, 3 Rh (1 at 2.68, 1 at 2.72 and 1 at 3.26 Å) and 10 Zr at 3.21 to 3.52 Å", "Zr3": "1 N at 2.26 Å, 3 Rh (1 at 2.62, 1 at 2.68 and 1 at 3.12 Å) and 10 Zr at 3.21 to 3.52 Å", "Rh": "8 Zr (6 at 2.62 to 2.72 and 2 at 3.12 to 3.26 Å)", "N": "6 Zr (2 at 2.26, 2 at 2.30 and 2 at 2.31 Å) [NZr₆ octahedron]"}, "shortest_distances_of_other_pairs_Å": {"Rh–Rh": 3.92}, "lowest_mixture_of_other_formulas": [{"formula": "Zr3RhN", "space_group": "Cmcm", "share_of_atoms": 0.556, "formation_energy_eV_per_atom": -1.195, "structure_is_from": "Alexandria"}, {"formula": "Zr7Rh3", "space_group": "P6_3mc", "share_of_atoms": 0.37, "formation_energy_eV_per_atom": -0.532, "structure_is_from": "Alexandria"}, {"formula": "Zr", "share_of_atoms": 0.074}], "energy_above_that_mixture_meV_per_atom": 54}, "notes_on_the_results": {"notes": ["No lower state came from starting with parallel or opposed spins."]}, "run_times": {"relaxation_and_ground_state": ["The learned potential PET-MAD, first guess at the structure, which DFT may not use (18 atoms): 12 s on 4 vCPUs (AMD EPYC).", "r²SCAN single point (18 atoms, 30 k-points, spin-polarised): 46 s on 4 vCPUs (Intel Xeon).", "r²SCAN single point, 11 runs (18 atoms): from 8 s to 30 s (both of those: 96 k-points, spin-polarised, light settings) on 16 vCPUs, summing to 3.1 min.", "r²SCAN relaxation (18 atoms, 120 k-points, 7 steps): 29 s on 16 vCPUs (Intel Xeon).", "r²SCAN single point with band energies (18 atoms, 126 k-points, bands at 209 k-points): 15 s on 16 vCPUs (AMD EPYC).", "Together these used 65 vCPU-minutes."]}}